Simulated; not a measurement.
{"formula": "Cs4AuSF", "space_group": "I4mm", "property": "band gap", "method": {"name": "HSE06, without phonons or spin–orbit coupling, but for the values that name the coupling", "program": "our DFT code", "known_error": "In our tests on 150 semiconductors to which it gave 1 to 4 eV, HSE06 missed the measured gap by 0.3 eV on average, and was up to about 1 eV too narrow in ionic ones."}, "notes": ["The change that spin–orbit coupling makes to the gap is from HSE06 made self-consistent with it.", "In our tests on 16 gaps under 4 eV, HSE06 with the coupling was 0.2 eV narrower than measured on average, and it can be 1 eV narrower in an ionic crystal.", "Coordinates of k are in the reciprocal axes of the conventional cell."], "structure": {"cell": {"a": 5.408, "c": 18.303}, "sites": [["Cs", "2a", 0, 0, 0], ["Cs", "2a", 0, 0, 0.3542], ["Cs", "4b", 0, 0.5, 0.1606], ["Au", "2a", 0, 0, 0.807], ["S", "2a", 0, 0, 0.5389], ["F", "2a", 0, 0, 0.1965]], "relaxed_in": "r²SCAN+rVV10", "starting_structure": "a calculated one from the Alexandria database"}, "values": {"band_gap_eV": 2.44, "gap_type": "indirect", "valence_top_at": "zone-boundary point k = (0.5, 0.5, 0)", "conduction_bottom_at": "zone-boundary point k = (0.5, 0, 0.5)", "least_direct_gap_eV": 2.54, "least_direct_gap_at": "zone-boundary point k = (0.5, 0, 0.5)", "band_gap_with_spin_orbit_eV": 2.36, "least_direct_gap_with_spin_orbit_eV": 2.47}, "ground_state": {"method": "r²SCAN+rVV10", "program": "our DFT code", "energy_above_hull_meV_per_atom": 50, "band_gap_eV": 1.81, "band_gap_with_spin_orbit_eV": 1.75, "magnetic_order": "none"}, "repeats": [{"of": "relaxation and ground state", "report": ["VASP relaxed Cs₄AuSF again in r²SCAN+rVV10, from our DFT code's structure but with its own starting spins, with VASP's own PAW files and energies of the elements. Our DFT code's values are in brackets.", "It has space group I4mm, with a = 5.411 Å (5.408 Å), c = 18.316 Å (18.303 Å), and no atom shifted by more than 0.003 Å within the cell.", "Formation energy: −1.428 eV per atom (−1.423).", "Volume: 38.31 Å³ per atom (38.23).", "Gap in HSE06: 2.46 eV (2.44).", "Gap in r²SCAN+rVV10: 1.82 eV (1.81).", "For the gap, VASP ran HSE06 on a coarse k-mesh. Its gap is corrected by the change in our DFT code's from that mesh to the ground state's, which is +0.01 eV."], "run_times": {"this_calculation": ["The learned potential PET-OMat, finite-difference Hessian to precondition DFT's relaxation, 2 runs (7 atoms): 7 to 12 s each on 4 vCPUs (Intel Xeon).", "Our DFT code, HSE06 single point with band energies (7 atoms, 9 k-points, bands at 2 k-points): 13 s on 16 vCPUs (Intel Xeon)."]}}], "run_times": {"this_property": ["Our DFT code, HSE06 single point with band energies, 2 runs (7 atoms, bands at 4 k-points): 30 s (75 k-points) and 34 s (3×3×3 k-mesh) on 16 vCPUs (Intel Xeon).", "Our DFT code, HSE06+SOC single point with band energies (7 atoms, 3×3×3 k-mesh, bands at 4 k-points): 2.2 min on 16 vCPUs (Intel Xeon).", "Together these used 53 vCPU-minutes."]}}